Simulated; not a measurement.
{"formula": "Hf2ZrC3", "space_group": "P-3m1", "property": "pair of antisites", "of": {"defect": "Hf and Zr on each other's sites", "charge": 0}, "method": {"name": "r²SCAN supercell, relaxed in a fixed cell", "program": "dft", "known_error": "It wasn't checked against measurement; in our tests larger cells changed it by up to 0.52 eV, and may change it by more where the two atoms aren't neighbours or leave their sites."}, "notes": ["Two nearby atoms of unlike elements, from among Hf and Zr, were exchanged in a supercell of 54 atoms that repeats every 9.9 Å, and all atoms were relaxed in the fixed cell.", "The values leave out spin–orbit coupling."], "values": {"energy_to_exchange_two_nearby_atoms_eV": 0.01}, "structure": {"cell": {"a": 3.298, "c": 8.08}, "sites": [["Hf", "2d", "1/3", "2/3", 0.3346], ["Zr", "1a", 0, 0, 0], ["C", "1b", 0, 0, 0.5], ["C", "2d", "1/3", "2/3", 0.8301]], "relaxed_in": "r²SCAN", "starting_structure": "a calculated one from the Open Quantum Materials Database"}, "ground_state": {"method": "r²SCAN", "program": "dft", "energy_above_hull_meV_per_atom": 3, "magnetic_order": "none"}, "notes_on_the_results": {"notes": ["The pair is Hf–Zr (3.31 Å), whose exchange takes 0.01 eV.", "The mean distance to the atoms that were nearest to each site goes from 2.32 to 2.34 Å with Zr on Hf's site (6 C) and from 2.35 to 2.33 Å with Hf on Zr's site (6 C).", "A learned potential (PET-OMat) gave DFT its first guess, and found no other low minimum by pushing the atoms around this pair, leaving aside any in which it goes back."]}, "run_times": {"this_property": ["The learned potential PET-OMat, relaxations of a supercell with an antisite pair (54 atoms, 1 defect position): 28 s on 16 vCPUs (AMD EPYC).", "r²SCAN relaxation in a fixed cell, 2 runs (54 atoms, 3×3×3 k-mesh): 67 s (4 steps) and 2.6 min (2 steps) on 4 vCPUs.", "r²SCAN single point, 2 runs (54 atoms, 3×3×3 k-mesh, spin-polarised): 2.8 to 4.2 min each on 4 vCPUs (Intel Xeon 6975P-C).", "r²SCAN single point (54 atoms, 6×6×6 k-mesh): 4.1 min on 16 vCPUs (Intel Xeon 6975P-C).", "r²SCAN single point, 2 runs (6 atoms): 4 s (243 k-points) and 9 s (1,944 k-points) on 4 vCPUs (AMD EPYC 9R45).", "Together these used 1.9 vCPU-hours.", "Its runs, timed or not, include those on the perfect crystal."]}}